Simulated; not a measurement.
{"formula": "Ba2Pd12Si7", "space_group": "P-6", "property": "electric field gradients and quadrupole couplings", "method": {"name": "r²SCAN", "program": "our DFT code", "known_error": "In our tests on 74 crystals, 83 quadrupole couplings of various elements lay typically 10% from the measured ones, and within 25% four times in five, though small ones can be far off."}, "notes": ["The gradients are for atoms at rest. Vzz is the tensor's principal value of largest size. A coupling is the size of eQVzz/h, for the isotope's tabulated quadrupole moment Q (Stone, IAEA, INDC(NDS)-0833, 2021). A site's number counts its element's sites in the structure's order."], "caution": "Some of these results are doubtful; see the notes after them.", "values": {"sites": {"Ba1": {"Vzz_1e21_V_per_m2": 8.98, "asymmetry": 0.0, "Vzz_axis": "along c", "isotope": "137Ba", "quadrupole_coupling_size_MHz": 51.2, "highest_NQR_line_MHz": 25.6}, "Ba2": {"Vzz_1e21_V_per_m2": 4.91, "asymmetry": 0.0, "Vzz_axis": "along c", "isotope": "137Ba", "quadrupole_coupling_size_MHz": 28.0, "highest_NQR_line_MHz": 14.0}, "Pd1": {"Vzz_1e21_V_per_m2": 5.26, "asymmetry": 0.43, "isotope": "105Pd", "quadrupole_coupling_size_MHz": 83.9, "highest_NQR_line_MHz": 24.3}, "Pd2": {"Vzz_1e21_V_per_m2": -3.4, "asymmetry": 0.13, "isotope": "105Pd", "quadrupole_coupling_size_MHz": 54.3, "highest_NQR_line_MHz": 16.2}, "Pd3": {"Vzz_1e21_V_per_m2": -4.73, "asymmetry": 0.8, "isotope": "105Pd", "quadrupole_coupling_size_MHz": 75.6, "highest_NQR_line_MHz": 20.7}, "Pd4": {"Vzz_1e21_V_per_m2": 3.6, "asymmetry": 0.96, "isotope": "105Pd", "quadrupole_coupling_size_MHz": 57.4, "highest_NQR_line_MHz": 15.3}, "Si1": {"Vzz_1e21_V_per_m2": 4.19, "asymmetry": 0.0}, "Si2": {"Vzz_1e21_V_per_m2": -2.16, "asymmetry": 0.08}, "Si3": {"Vzz_1e21_V_per_m2": -0.8, "asymmetry": 0.89}}}, "structure": {"cell": {"a": 10.25, "c": 3.844}, "sites": [["Ba", "1a", 0, 0, 0], ["Ba", "1d", "1/3", "2/3", 0.5], ["Pd", "3j", 0.1004, 0.3898, 0], ["Pd", "3j", 0.402, 0.2145, 0], ["Pd", "3k", 0.0484, 0.7635, 0.5], ["Pd", "3k", 0.5363, 0.0998, 0.5], ["Si", "1e", "2/3", "1/3", 0], ["Si", "3j", 0.0574, 0.6171, 0], ["Si", "3k", 0.2753, 0.0415, 0.5]], "relaxed_in": "r²SCAN", "starting_structure": "a calculated one from the Alexandria database"}, "ground_state": {"method": "r²SCAN", "program": "our DFT code", "energy_above_hull_meV_per_atom": 69, "magnetic_order": "none"}, "notes_on_the_results": {"notes": ["The gradient at Pd1, Pd2, Pd3 and Pd4 is what is left of large parts that cancel. In our repeats of gradients over 0.3 × 10²¹ V/m² that passed our other checks, our DFT code's and VASP's sizes differed by over a quarter at 3 of 36 sites of Pd and 12 of 55 of Pt.", "At Pd1, Pd2, Pd3, Pd4, Si1, Si2 and Si3, a coarser mesh of k-points may change the gradient by up to a quarter, or by 0.04 × 10²¹ V/m² where it is small.", "Where the asymmetry is near 1, Vzz's sign and axis say little."]}, "run_times": {"this_property": ["Our DFT code, r²SCAN single point with electric field gradients, 2 runs (21 atoms): 32 s (325 k-points) and 64 s (833 k-points) on 16 vCPUs (Intel Xeon)."]}}